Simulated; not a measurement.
{"formula": "MgCdS2", "space_group": "P3m1", "property": "orbital make-up of the electronic states", "method": {"name": "r²SCAN, with Löwdin's projections of the states", "program": "our DFT code", "known_error": "In our tests on 61 crystals, our DFT code and VASP agreed within 0.05 eV on a centre and 1 point on a share nine times in ten, but another choice of orbitals often changes a share by 10 to 60% of itself, and typically moves a centre by 0.1 eV, or by 0.3 for an early metal's d and 0.7 for a metal's p."}, "notes": ["Our DFT code projects the states on free atoms' orbitals, made orthogonal by Löwdin's method, and our own script averages over energy, so counts and shares are approximate.", "A shell's centre is the mean energy of the middle 80% of its filled states, over all its element's atoms, and its marks are the means around their 10% and 90% points. Its count includes its share of the bonds, so a formally empty shell has one too.", "In our tests against measurement (in arXiv:1505.05245 and arXiv:2007.11150), r²SCAN put the d states of Zn and Cd 1.6 to 3.2 eV too high.", "Energies are from the valence-band top, and states are counted down to −17 eV. A shell may have gaps between its marks, so its centre is a mean and needn't be a level. Weight in a distant band can pull a mark far out, and the centre too.", "The shares of the highest filled and the lowest empty state are means over any states that are degenerate with them. Those within 0.3 eV can differ, since a flatter band nearby can outweigh that state.", "The remaining notes are on the crystal's structure and ground state.", "The gap in r²SCAN is typically 20 to 30% too narrow, by our tests."], "caution": "Some of these results are doubtful; see the notes after them.", "values": {"filled_shells": {"Cd 4d": {"electrons_per_atom": 10.0, "centre_eV": -7.32, "lower_mark_eV": -7.6, "upper_mark_eV": -6.8}, "S 3p": {"electrons_per_atom": 5.4, "centre_eV": -1.83, "lower_mark_eV": -3.7, "upper_mark_eV": -0.7}}, "shares_within_0.3_eV_of_the_valence_band_top_percent": {"S 3p": 92, "Cd 4d": 6, "the rest": 2}, "shares_within_0.3_eV_of_the_conduction_band_bottom_percent": {"S 3p": 9, "the rest": 91}, "shares_of_the_highest_filled_state_percent": {"S 3p": 92, "Cd 4d": 6, "the rest": 1}, "shares_of_the_lowest_empty_state_percent": {"S 3p": 4, "the rest": 96}}, "structure": {"cell": {"a": 4.093, "c": 6.627}, "sites": [["Mg", "1a", 0, 0, 0], ["Cd", "1b", "1/3", "2/3", 0.4938], ["S", "1a", 0, 0, 0.6296], ["S", "1b", "1/3", "2/3", 0.1094]], "relaxed_in": "r²SCAN", "starting_structure": "a calculated one from the Open Quantum Materials Database"}, "ground_state": {"method": "r²SCAN", "program": "our DFT code", "energy_above_hull_meV_per_atom": 16, "magnetic_order": "none"}, "notes_on_the_results": {"notes": ["The rest of the states lies in shells that aren't named, such as most elements' outer s, or in no orbital, as between the atoms. At the conduction-band bottom it is so large that the named shells are a poor description. Most metals' empty p shells aren't projected on, so their neighbours' counts and shares take in part of that weight."]}, "run_times": {"this_property": ["Our DFT code, r²SCAN single point with density of states (4 atoms, 196 k-points, 2,304-point k-mesh for the density of states): 17 s on 4 vCPUs (AMD EPYC)."]}}